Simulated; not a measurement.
{"formula": "HgMnBr5", "space_group": "P-1", "property": "effective masses", "method": {"name": "r²SCAN+U+rVV10 without spin–orbit coupling or phonons, as the bare bands' conductivity masses, averaged over each edge's carriers at 300 K", "program": "The DFT code and BoltzTraP2 26.3.1", "known_error": "We have no test on magnets, whose masses depend strongly on the functional and the U."}, "notes": ["A carrier's mass is the harmonic mean over directions.", "The distance to the next band is the least at one k-point, among the states within 0.1 eV of the edge.", "A density-of-states mass is that of one band with both spins which would hold as many carriers.", "Spin–orbit coupling on its heavy atoms can change the masses markedly.", "The moments are held in their order, which a real crystal may have lost at 300 K. Another order, even of nearly the same energy, can halve or double a heavy mass.", "These masses can depend strongly on the U, and with the same U two codes differed by a quarter in one of our tests. Real carriers in such a crystal may hop as small polarons, which are left out.", "Coordinates of k are in the reciprocal axes of the conventional cell.", "The remaining notes are on the crystal's structure and ground state.", "In our tests on five chlorides and bromides, the gap in r²SCAN with a U was up to 1.5 eV too narrow.", "r²SCAN+U+rVV10 can choose the wrong magnetic order, or give one to a crystal that really has none."], "caution": "Some of these results are doubtful; see the notes after them.", "values": {"electron_mass_mₑ": 2.3, "electron_masses_by_direction_mₑ": {"at 9° from a": 1.3, "at 16° from c": 2.1, "at 3° from the normal to the ac plane": 9.9}, "electron_mass_within_layers_mₑ": 2.8, "electron_density_of_states_mass_mₑ": 2.3, "effective_density_of_conduction_states_at_300_K_per_cm3": 8.6e+19, "conduction_bottom_at": "near k = (−0.49, 0.15, 0.52)", "distance_to_the_next_conduction_band_of_its_spin_eV": 0.05, "distance_to_the_conduction_bottom_of_the_other_spin_eV": 1.7, "hole_mass_mₑ": 1.8, "hole_masses_by_direction_mₑ": {"at 17° from [101]": 1.4, "at 17° from [1−1−1]": 1.5, "at 13° from [110]": 3.3}, "hole_mass_within_layers_mₑ": 2.0, "hole_density_of_states_mass_mₑ": 1.6, "effective_density_of_valence_states_at_300_K_per_cm3": 5.2e+19, "valence_top_at": "near k = (0.13, 0.06, −0.04)", "distance_to_the_next_valence_band_of_its_spin_eV": 0.04, "distance_to_the_valence_top_of_the_other_spin_eV": 0.12}, "structure": {"cell": {"a": 7.173, "b": 7.199, "c": 9.62, "alpha": 103.12, "beta": 97.46, "gamma": 118.65}, "sites": [["Hg", "2i", 0.398, 0.5238, 0.303], ["Mn", "1a", 0, 0, 0], ["Mn", "1b", 0, 0, 0.5], ["Br", "2i", 0.0276, 0.6784, 0.8752], ["Br", "2i", 0.0904, 0.903, 0.2651], ["Br", "2i", 0.2289, 0.4583, 0.5377], ["Br", "2i", 0.346, 0.0385, 0.6434], ["Br", "2i", 0.4059, 0.2434, 0.0569]], "relaxed_in": "r²SCAN+U+rVV10 (U = 1.7 eV on Mn)", "starting_structure": "a calculated one from the Alexandria database"}, "ground_state": {"method": "r²SCAN+U+rVV10", "program": "dft", "energy_above_hull_meV_per_atom": 82, "magnetic_order": "ferromagnetic"}, "notes_on_the_results": {"notes": ["The gap of these bands, 0.38 eV, is well under HSE06's, 1.08, so their edges may be other states than the real ones, or have other shapes.", "The real crystal may be a metal, without these band edges.", "The remaining notes are on the crystal's structure and ground state.", "The crystal's relaxation began in space group C2/c with 14 atoms in the primitive cell, and didn't keep that symmetry."]}, "run_times": {"this_property": ["r²SCAN+U+rVV10 single point with band energies, 6 runs (14 atoms, 100 k-points, spin-polarised): from 30 s (bands at 2 k-points) to 78 s (bands at 320 k-points) on 16 vCPUs (Intel Xeon), summing to 6.2 min.", "BoltzTraP2, band interpolation and Boltzmann transport (14 atoms, 12 bands, 569 irreducible k-points): 7 s on 4 vCPUs (Intel Xeon).", "Together these used 1.7 vCPU-hours."]}}